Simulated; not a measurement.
{"formula": "Y5Ir2", "space_group": "C2/c", "property": "Bader charges", "method": {"name": "r²SCAN, with Bader's analysis of the density", "program": "our DFT code", "known_error": "In our tests on over 100 crystals, our DFT code's and VASP's mean charges of an element differed by 0.01 e in the median, and by about 0.3 e at most, in perchlorates, where our DFT code's match a calculation with all the electrons."}, "notes": ["Sites are numbered by element in the order of the structure's list, and are given only where an element's atoms differ by 0.05 e or more.", "A Bader charge is not an oxidation state: in a salt it's usually smaller, and in an alloy it also counts how the atoms share the space.", "Our own script averages the atoms' charges, and gives any maximum of the density on a bond between two like atoms of a non-metal or metalloid to those atoms.", "Electrons between the atoms, as in an electride, count as an atom's unless the density has a maximum there.", "The values leave out spin–orbit coupling."], "structure": {"cell": {"a": 15.762, "b": 6.543, "c": 7.217, "beta": 96.72}, "sites": [["Y", "4e", 0, 0.0694, 0.25], ["Y", "8f", 0.092, 0.3832, 0.9158], ["Y", "8f", 0.2192, 0.0652, 0.3204], ["Ir", "8f", 0.1094, 0.2179, 0.5738]], "relaxed_in": "r²SCAN", "starting_structure": "a calculated one from the Materials Project"}, "values": {"mean_charges_e": {"Y": 1.27, "Ir": -3.18}, "charges_of_unlike_sites_e": {"Y1": 1.44, "Y2": 1.34, "Y3": 1.12}, "mean_basin_volumes_Å3": {"Y": 20.5, "Ir": 41.1}}, "ground_state": {"method": "r²SCAN", "program": "our DFT code", "energy_above_hull_meV_per_atom": 0, "magnetic_order": "none"}, "run_times": {"this_property": ["Our DFT code, r²SCAN single point with Bader charges (14 atoms, 240 k-points): 13 s on 16 vCPUs (AMD EPYC)."]}}